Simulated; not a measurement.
{"conductor": "WC (WC type)", "boundary": "(32-52) twin boundary", "disorientation_deg": 64, "series": ["The resistance of grain boundaries in WC (WC type): twins by 180° about the boundary's normal", "The resistance of the (32-52) twin boundary in WC type conductors"], "method": "Landauer transmission at zero bias between two semi-infinite perfect crystals, from plane-wave PAW DFT in our DFT code, in r²SCAN, PBEsol, LAK (the meta-GGA of Lebeda, Aschebrock and Kümmel) and PBEsol+SOC (with spin–orbit coupling), all on one structure. The junction's potential comes from a slab of 256 atoms, with about 25 Å or more of each crystal, k-points that span 57 Å or more, Fermi–Dirac occupations at 300 K and no search for lower electronic states. Each crystal's potential comes from a bulk run of its own. The plane waves fade out smoothly around 390 eV in r²SCAN, 390 eV in PBEsol, 570 eV in LAK and 390 eV in PBEsol+SOC. The conductance per area, G, is averaged over the electrons' energies at 300 K, with the atoms at rest, and is summed over 1,320 inequivalent k-points in r²SCAN, which the program refined. With G₁ and G₂ the perfect crystals' ballistic conductances, the specific resistance is 1/G − (1/G₁ + 1/G₂)/2, a formula that takes the arriving electrons' directions to be randomised. 1 fΩ m² is 10⁻¹⁵ Ω m². In r²SCAN, PBEsol, LAK and PBEsol+SOC we left out the program's second self-consistent run, at 300 K and on refined k-points.", "structure_found_by": "The clean boundary is flat, ordered and at 0 K. 1,555 trials on interatomic potentials, ranked by the learned potential PET-MAD, proposed its forms, at the crystal's own composition. r²SCAN relaxed the best in a periodic bicrystal, whose boundaries are about 13 Å apart, and this is the lowest that ended soundly, or the simplest that ties with it. It was then set between two perfect crystals at r²SCAN's lattice, which were held at the offset of that bicrystal's grains, and r²SCAN relaxed the 19 Å between them again, in a slab with about 7 Å or more of each.", "tests": "On 15 ordered grain boundaries in 11 conductors, 25 Å of each crystal in the slab changed the resistance by at most 0.5%. Relaxing a region about 10 Å thicker around each of those boundaries changed its resistance by at most 2%. As a second code, SIESTA with TBtrans repeated 200 of our smaller ordered boundaries in PBEsol, on the same structures and by the same formula. Of those, 95 had a guest, and 183 were drawn at random. It gave no result on 2 more. Our DFT code's whole resistance differed from SIESTA's by a median 1.3%, and by at most 20%.", "lab_check": "We found no usable measurement of the resistance of a boundary or fault in such a compound. On elemental metals' clean boundaries this method missed its lab check, as in earlier studies, since real polycrystals resisted up to several times as much.", "results": {"r²SCAN": {"specific_resistance_fOhm_m2": 5.33, "conductance_per_fOhm_m2": 0.1113, "perfect_crystal's_ballistic_conductance_per_fOhm_m2": 0.274, "percent_of_channels_reflected": 59.3, "program's_estimate_of_the_k_sum's_error_in_the_conductance_percent": 0.7}, "PBEsol": {"specific_resistance_fOhm_m2": 5.08, "conductance_per_fOhm_m2": 0.1198, "perfect_crystal's_ballistic_conductance_per_fOhm_m2": 0.306, "percent_of_channels_reflected": 60.9, "program's_estimate_of_the_k_sum's_error_in_the_conductance_percent": 0.7}, "LAK": {"specific_resistance_fOhm_m2": 5.41, "conductance_per_fOhm_m2": 0.09761, "perfect_crystal's_ballistic_conductance_per_fOhm_m2": 0.207, "percent_of_channels_reflected": 52.8, "program's_estimate_of_the_k_sum's_error_in_the_conductance_percent": 0.6}, "PBEsol+SOC": {"specific_resistance_fOhm_m2": 5.75, "conductance_per_fOhm_m2": 0.1068, "perfect_crystal's_ballistic_conductance_per_fOhm_m2": 0.277, "percent_of_channels_reflected": 61.4, "program's_estimate_of_the_k_sum's_error_in_the_conductance_percent": 0.7}}, "range_across_methods_as_percent_of_their_mean": 12.4, "resistivity_that_one_such_boundary_across_a_line_every_10_nm_would_add_uOhm_cm": {"r²SCAN": 53.3, "PBEsol": 50.8, "LAK": 54.1, "PBEsol+SOC": 57.5}, "copper_calculated_likewise": {"boundary": "Σ5 (210)[001] symmetric tilt boundary", "specific_resistance_fOhm_m2": {"r²SCAN": 0.142, "PBEsol": 0.14, "LAK": 0.146}, "this_boundary's_over_that": {"r²SCAN": 38, "PBEsol": 36, "LAK": 37}}, "the_boundary": {"about": "In r²SCAN, for the clean boundary in the periodic bicrystal. A bond joins unlike atoms within 2.75 Å. An atom is disturbed if its neighbours lie, as a root mean square, over a tenth of the shortest bond from their places in either grain.", "lattice_constants_A": [2.913, 2.913, 2.836], "energy_J_m2": 3.666, "excess_volume_A3_per_A2": 0.29, "repeat's_area_A2": 38.9, "the_boundary's_plane_is": "no mirror or glide plane", "disturbed_atoms_per_nm2": 48.9, "net_bonds_missing_per_nm2": 12.9, "shortest_distances_A": {"bicrystal": {"C–C": 2.68, "C–W": 2.04, "W–W": 2.63}, "bulk": {"C–C": 2.84, "C–W": 2.2, "W–W": 2.84}}}, "its_electrons": {"method": "r²SCAN", "percent_reflected_at_0.15_eV_below_the_Fermi_level_at_it_and_0.15_eV_above": [61, 60, 54], "least_and_most_Bader_charge_e": {"between_the_crystals": {"C": [-1.49, -1.27], "W": [1.21, 1.6]}, "in_the_lower_crystal": {"C": -1.49, "W": 1.49}}}, "structure": {"repeat_in_the_plane_A": [[4.0651, 0.0, 0.0], [0.2176, 9.5657, 0.0]], "lower_crystal": {"fills_the_heights_below_A": 3.639, "vectors_A": [[4.0651, 0.0, 0.0], [0.2176, 9.5657, 0.0], [0.9347, -3.9197, 0.5358]], "atoms_A": [["W", 4.096, 5.339, 6.764], ["C", 4.15, 6.621, 8.55]]}, "atoms_between_A": [["C", 2.998, 3.636, 3.723], ["W", 3.051, 5.807, 4.083], ["C", 4.15, 9.28, 4.266], ["W", 3.986, 1.883, 4.618], ["C", 1.017, 5.367, 4.796], ["W", 1.074, 7.534, 5.163], ["C", 1.955, 1.438, 5.334], ["W", 2.007, 3.614, 5.682], ["C", 3.105, 7.092, 5.877], ["W", 3.164, 9.253, 6.239], ["C", 4.041, 3.171, 6.389], ["W", 4.094, 5.346, 6.757], ["C", 1.129, 8.809, 6.964], ["W", 0.966, 1.413, 7.292], ["C", 2.057, 4.91, 7.458], ["W", 2.117, 7.071, 7.851], ["C", 3.006, 0.962, 8.017], ["W", 3.044, 3.147, 8.332], ["C", 4.153, 6.631, 8.559], ["W", 4.221, 8.792, 8.967], ["C", 1.019, 2.704, 9.035], ["W", 1.064, 4.877, 9.414], ["C", 2.171, 8.337, 9.694], ["W", 2.021, 0.947, 9.974], ["C", 3.084, 4.442, 10.1], ["W", 3.154, 6.579, 10.535], ["C", 0.071, 0.531, 10.752], ["W", 4.062, 2.682, 10.929], ["C", 1.118, 6.122, 11.26], ["C", 2.012, 2.302, 11.539], ["W", 1.202, 8.285, 11.682], ["W", 2.068, 4.345, 12.07], ["C", 3.271, 7.691, 12.312], ["C", 4.086, 3.889, 12.636], ["W", 1.137, 1.118, 12.956], ["W", 4.154, 5.933, 13.203], ["C", 3.207, 1.411, 13.767], ["W", 3.385, 8.875, 13.985], ["C", 2.215, 5.454, 14.058], ["W", 2.304, 3.285, 14.609], ["C", 1.38, 9.349, 14.761], ["W", 1.338, 7.236, 15.116], ["C", 0.263, 3.666, 15.368], ["W", 0.18, 1.557, 15.636], ["C", 3.383, 7.671, 15.793], ["W", 3.307, 5.474, 16.106], ["C", 2.222, 1.994, 16.37], ["W", 2.38, 9.402, 16.724], ["C", 1.282, 5.938, 16.857], ["W", 1.23, 3.764, 17.238], ["C", 0.13, 0.285, 17.431], ["W", 0.292, 7.679, 17.772], ["C", 3.271, 4.212, 17.94], ["W", 3.204, 2.034, 18.32], ["C", 2.326, 8.122, 18.493], ["W", 2.277, 5.956, 18.834], ["C", 1.176, 2.481, 19.028], ["W", 1.121, 0.309, 19.387], ["C", 0.243, 6.398, 19.554], ["W", 0.188, 4.232, 19.912], ["C", 3.154, 0.752, 20.101], ["W", 3.317, 8.148, 20.453], ["C", 2.22, 4.676, 20.626], ["W", 2.165, 2.504, 20.988], ["C", 1.286, 8.591, 21.167], ["W", 1.232, 6.421, 21.52], ["C", 0.133, 2.947, 21.703], ["W", 0.078, 0.777, 22.06], ["C", 3.264, 6.864, 22.238], ["W", 3.209, 4.697, 22.595]], "upper_crystal": {"fills_the_heights_above_A": 22.683, "vectors_A": [[-4.0651, 0.0, 0.0], [-0.2176, -9.5657, 0.0], [-0.9347, 3.9197, 0.5358]], "atoms_A": [["W", 0.187, 4.227, 19.915], ["C", 0.133, 2.944, 21.701]]}}, "run_times": ["r²SCAN relaxation between two leads, in our DFT code (122 atoms): 400 s on 32 vCPUs (Intel Xeon).", "r²SCAN transmission in our DFT code (256 atoms): 353 s on one H100.", "PBEsol transmission in our DFT code (256 atoms): 318 s on one H100.", "LAK transmission in our DFT code (256 atoms): 455 s on one H100.", "transmission in our DFT code, with no result as it ran out of memory: 239 s on one H100.", "PBEsol+SOC transmission in our DFT code, in which at least one calculation stopped for want of memory: 1,155 s on 32 vCPUs (Intel Xeon).", "PBEsol+SOC transmission in our DFT code (256 atoms): 2,292 s on one H100."]}